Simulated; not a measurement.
{"formula": "ScAsO3", "space_group": "C2/c", "property": "electric field gradients and quadrupole couplings", "method": {"name": "r²SCAN", "program": "dft", "known_error": "In our tests on 74 crystals, 83 quadrupole couplings of various elements lay typically 10% from the measured ones, and within 25% four times in five, though small ones can be far off."}, "notes": ["The gradients are for atoms at rest. Vzz is the tensor's principal value of largest size. A coupling is the size of eQVzz/h, for the isotope's tabulated quadrupole moment Q (Stone, IAEA, INDC(NDS)-0833, 2021). A site's number counts its element's sites in the structure's order.", "The remaining notes are on the crystal's structure and ground state.", "The gap in r²SCAN is typically 20 to 30% too narrow, by our tests."], "caution": "Some of these results are doubtful; see the notes after them.", "values": {"sites": {"Sc1": {"Vzz_1e21_V_per_m2": 5.43, "asymmetry": 0.31, "isotope": "45Sc", "quadrupole_coupling_size_MHz": 28.9, "highest_NQR_line_MHz": 6.13}, "Sc2": {"Vzz_1e21_V_per_m2": 3.17, "asymmetry": 0.91, "isotope": "45Sc", "quadrupole_coupling_size_MHz": 16.8, "highest_NQR_line_MHz": 3.29}, "As": {"Vzz_1e21_V_per_m2": -26.6, "asymmetry": 0.31, "Vzz_axis": "at 54° to its shortest bond (to O)", "isotope": "75As", "quadrupole_coupling_size_MHz": 200, "highest_NQR_line_MHz": 102}, "O1": {"Vzz_1e21_V_per_m2": 8.65, "asymmetry": 0.46, "isotope": "17O", "quadrupole_coupling_size_MHz": 5.36, "highest_NQR_line_MHz": 1.55}, "O2": {"Vzz_1e21_V_per_m2": 8.2, "asymmetry": 0.45, "isotope": "17O", "quadrupole_coupling_size_MHz": 5.08, "highest_NQR_line_MHz": 1.47}, "O3": {"Vzz_1e21_V_per_m2": 8.25, "asymmetry": 0.5, "isotope": "17O", "quadrupole_coupling_size_MHz": 5.1, "highest_NQR_line_MHz": 1.47}}}, "structure": {"cell": {"a": 9.754, "b": 5.909, "c": 9.91, "beta": 106.75}, "sites": [["Sc", "4c", 0.25, 0.25, 0], ["Sc", "4e", 0, 0.2393, 0.25], ["As", "8f", 0.1546, 0.3842, 0.656], ["O", "8f", 0.089, 0.334, 0.0922], ["O", "8f", 0.1563, 0.4682, 0.8297], ["O", "8f", 0.1682, 0.0322, 0.3554]], "relaxed_in": "r²SCAN", "starting_structure": "a guess, made by putting other elements into another crystal's structure, and relaxing or resizing it with learned potentials"}, "ground_state": {"method": "r²SCAN", "program": "dft", "energy_above_hull_meV_per_atom": 34, "magnetic_order": "none"}, "notes_on_the_results": {"notes": ["By Löwdin's projections, As's p orbital along the axis of Vzz holds 0.96 electrons, and the two across it 0.58 each on average. These counts move charge from anions to cations, so they compare only between sites with like neighbours, and to about 0.03 electron. In our tests such counts followed large changes of a gradient, but not always those of about 10%.", "Where the asymmetry is near 1, Vzz's sign and axis say little.", "The remaining notes are on the crystal's structure and ground state.", "Another structure of this formula, one from Alexandria in space group R3m, lies 5 meV per atom below the crystal."]}, "run_times": {"this_property": ["r²SCAN single point with electric field gradients (20 atoms, 192 k-points): 12 s on 16 vCPUs (Intel Xeon).", "r²SCAN single point (20 atoms, 192 k-points): 15 s on 16 vCPUs (AMD EPYC).", "Together these used 7.2 vCPU-minutes."]}}